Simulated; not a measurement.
{"formula": "Tl4UO2(CO3)3", "space_group": "C2/c", "property": "refractive index and optical absorption", "method": {"name": "r²SCAN by independent particles, moved to HSE06's gap, without excitons, local fields, phonons or spin–orbit coupling", "program": "dft", "known_error": "In our tests on 54 crystals with direct gaps over 1.2 eV, it missed the refractive index measured below the gap by 3% on average, while Abbe numbers were about a quarter too high, and absorption near the edge was often only half the measured."}, "notes": ["The onsets share the error of HSE06's gap.", "The remaining notes are on the crystal's structure and ground state.", "Where empty 5f levels set the gap, that in r²SCAN can be far narrower than a hybrid functional's, and we haven't tested it against measurement.", "With spin–orbit coupling a gap in r²SCAN is usually too narrow, so it needn't be nearer the real one than the gap without."], "caution": "Some of these results are doubtful; see the notes after them.", "values": {"refractive_index_at_long_wavelengths": 1.9, "electronic_permittivity": 3.59, "refractive_index_at_589_nm": 1.94, "refractive_index_at_589_nm_by_polarisation": {"at 44° from a": 1.87, "along b": 1.97, "at 39° from c": 1.98}, "birefringence_at_long_wavelengths": 0.096, "birefringence_at_589_nm": 0.113, "abbe_number": 28, "onset_of_direct_absorption_at_1_per_μm_eV": 3.83, "onset_above_band_gap_eV": 0.36, "onset_of_direct_absorption_at_10_per_μm_eV": 4.77, "direct_absorption_at_589_nm_per_μm": 0, "efficiency_of_an_ideal_solar_cell_0.5_μm_thick_by_direct_absorption_percent": 0.5}, "structure": {"cell": {"a": 10.664, "b": 9.326, "c": 12.815, "beta": 95.22}, "sites": [["Tl", "8f", 0.1058, 0.1833, 0.0497], ["Tl", "8f", 0.1834, 0.3482, 0.3518], ["U", "4e", 0, 0.6957, 0.25], ["C", "4e", 0, 0.0029, 0.25], ["C", "8f", 0.1123, 0.4619, 0.5881], ["O", "4e", 0, 0.1378, 0.25], ["O", "8f", 0.0448, 0.0729, 0.6764], ["O", "8f", 0.0618, 0.4749, 0.1648], ["O", "8f", 0.0964, 0.3232, 0.5847], ["O", "8f", 0.1564, 0.3048, 0.8193], ["O", "8f", 0.1713, 0.4711, 0.0234]], "relaxed_in": "r²SCAN", "starting_structure": "a calculated one from the Materials Project"}, "ground_state": {"method": "r²SCAN", "program": "dft", "energy_above_hull_meV_per_atom": 0, "magnetic_order": "none"}, "notes_on_the_results": {"notes": ["Every transition is moved up by 1.37 eV, which makes the least direct gap 3.48 eV, as in HSE06. That is also its band gap.", "The transition across r²SCAN's least direct gap, at Γ, is forbidden or nearly so: its Kane energy 2|p|²/m is under 0.01 eV. The first transition at that point whose mean Kane energy is 1 eV or more lies 2.33 eV higher.", "Direct absorption that is under 1 per μm, but can still matter in a thick piece, begins at the least direct gap of 3.48 eV.", "Some polarisation reaches 1 per μm at 3.70 eV, and at 5.24 eV all of them do, a spread of 1.54 eV. The first polarisation lies along b and the last at 33° from a, 90° apart. In between, the strongest absorption falls back to 1.2 per μm, at 3.98 eV.", "Up to 10 eV, the mean ε₂, smoothed by 0.1 eV, has peaks of 1.9 at 5.0 eV and 5.2 at 8.5 eV.", "Local fields, which are strong in a molecule or a molecular ion, would lower the index most along its bonds, and can halve the birefringence, though they hardly changed a carbonate's. With an empty 5f shell, the real absorption can begin far under HSE06's gap. UO₃'s begins about 1 eV under it (Wei et al., Chem. Sci. 16, 6744, 2025), and uranyl salts absorb from 2.5 eV (Skrodzki et al., Sci. Rep. 8, 11629, 2018), though our HSE06 gives UO₂F₂ a gap of 5.0 eV. If p, d or f levels of Tl and uranium form a band edge, spin–orbit coupling mixes them, which can brighten a weak or forbidden transition, though not one that parity forbids, and can shrink the spread between polarisations. r²SCAN misplaces the f levels of uranium, so the transitions from or to them are unreliable.", "Spin–orbit coupling, which is left out, narrows the least direct gap by 0.18 eV, and may move the onsets by as much.", "A uranyl group also absorbs light from about 2.5 eV (Skrodzki et al., 2018, Sci. Rep. 8, 11629), by an excitation within the group, which a band gap leaves out.", "The remaining notes are on the crystal's structure and ground state.", "The ground state's band edges weren't searched for again with spin–orbit coupling, so its gap with that may be too wide."]}, "run_times": {"this_property": ["HSE06 single point with band energies (38 atoms, 16 k-points, bands at 3 k-points): 3.0 min on 32 vCPUs (AMD EPYC).", "r²SCAN single point with independent-particle optics (38 atoms, 30 k-points, 296 bands, k·p interpolation between the k-points): 45 s on 16 vCPUs (AMD EPYC).", "r²SCAN single point with independent-particle optics (38 atoms, 30 k-points, 1 k-point for the optics, 81 empty bands): 27 s on 16 vCPUs (AMD EPYC).", "Together these used 1.9 vCPU-hours."]}}